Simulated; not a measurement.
{"material": "amorphous GeO₂", "defect": "interstitial N", "method": "These results are calculated by density functional theory, in the hybrid HSE06 unless a key names another functional. The film is modelled by 6 periodic cells, with no surface, which were chosen from 11 for a low energy and a wide gap. First the learned potential PET-MAD-S 1.6 quenched them from the melt at about 60 K/ps, with springs to keep hot anions from pairing. r²SCAN then aged each by keeping whichever of over 100 local disturbances lowered it, and r²SCAN+rVV10 relaxed it to zero stress. Plain r²SCAN then relaxed its atoms once more. Each site is a random hollow of a cell. The film only relaxes about the defect, and isn't melted or annealed with it, so an impurity that was there during growth may be bonded otherwise. The search can move the defect by a bond or more, and to another place at each charge. Our plane-wave PAW DFT code relaxed each charge at fixed volume and spin, first in r²SCAN (500 eV) from distorted starts and from the neighbouring charges' structures, and then in HSE06 (450 eV) from the best of those, at the k-point (¼, ¼, ¼), with Γ too for the band edges. Spin–orbit coupling and zero-point motion are left out. Charged cells have Kumagai and Oba's correction, and vertical levels that of Gake et al., both in our own code, with the film's dielectric constants from perturbation theory in r²SCAN, at Γ in one to three of its cells.", "known_error": "In our tests, mostly on vacancies, H and main-group guests in oxides and nitrides, a site's thermodynamic level in HSE06 moved by 0.05 eV in VASP at the same structures (root mean square), by 0.2 in a cell four times as large, and by 0.2 with 60% more starts, which moved a mean of six sites by 0.1. Most hardly moved, and a few by 1 eV or more. Those starts moved HSE06's vertical levels by 0.4 eV, and formation energies in both HSE06 and r²SCAN by 0.2, apart from two sites in Si₃N₄. Where we compared them, HSE06's gaps of such cells lay from about 1.5 eV under measured ones (SiO₂ and AlN) to about 1 over (Nb₂O₅), so whether a level near an edge is in a real film's gap isn't settled.", "check_against_measurements": "In HSE06, eleven vertical levels in amorphous oxides were 0.9 eV from measured absorption, photoemission and detrapping energies (root mean square), which misses our bar of 0.6, though an absorption also has the attraction that these leave out. The error in a change was 1.2 eV, against 2.1 for predicting none. HSE06's thermodynamic levels in two silicate glasses failed against redox potentials in melts: under 80% of pairs were in order, and changes were worse than predicting none. A melt compensates each charge and these cells don't, and the errors follow the defect's charge, by about 1 eV for each unit.", "definitions": "A level is the Fermi level at which two relaxed charges are equal in energy, whatever barrier lies between them. A vertical level keeps the atoms of its first charge, and has no attraction between electron and hole. Each method's edges are its own highest filled and lowest empty levels of the same cell with nothing added. They can be tail states, and they and the film's own traps can lie on the miscoordinated atoms that a fast quench leaves. U is the level at which a charge gains an electron less that at which it loses one. It is given only at sites where every carrier is on or beside the defect, so its mean needn't be the difference of the mean levels. A carrier counts as spread if under about half of it lies in a sphere of 15 atoms' volume. So small a cell can't hold a shallow, hydrogen-like state. A state with no unpaired electron is spin-restricted. Each method has its own state of each charge, which is the lowest that it found, except that one with a spread carrier has to be 0.7 eV lower to count, and one with a carrier trapped elsewhere 0.5 eV. Charges that weren't tried can be lower, as the film itself can trap further carriers. A bond is any contact within 0.45 Å of the covalent radii's sum that no third atom bridges at over 80°. Formation energies have the Fermi level at the method's own valence edge, and exchange atoms with N₂ molecules. They leave out what the glass itself gained, where undoing the defect shows a gain. An atom's spin or share is that in its Voronoi cell.", "charges_tried": ["+1", "0", "−1", "−2"], "charges_left_out_as_too_large_for_the_cell": ["−3"], "site": "1 of 6", "place_angstrom": [2.68, 4.13, 4.72], "the_host_cells_atoms_by_number_of_bonds_in_r2scan": {"Ge": {"4": 36}, "O": {"2": 72}}, "structure_before_relaxing_made_from_the_r2scan_host": {"lattice_angstrom": [[11.444, -0.068, -0.373], [-0.068, 12.42, 0.459], [-0.373, 0.459, 12.699]], "positions_angstrom": {"Ge1": [3.76, 1.46, 8.54], "Ge2": [0.64, 10.19, 10.14], "Ge3": [9.76, 11.11, 5.65], "Ge4": [7.08, 12.01, 9.67], "Ge5": [5.91, 4.74, 8.58], "Ge6": [6.96, 0.12, 1.42], "Ge7": [3.32, 8.8, 7.38], "Ge8": [0.88, 7.41, 3.14], "Ge9": [10.49, 8.45, 7.55], "Ge10": [5.76, 1.45, 11.22], "Ge11": [6.03, 5.96, 5.7], "Ge12": [4.54, 4.21, 11.34], "Ge13": [0.27, 11.69, 3.42], "Ge14": [8.16, 3.76, 5.12], "Ge15": [1.44, 3.83, 12.11], "Ge16": [4.86, 7.42, 12.42], "Ge17": [2.68, 9.98, 2.54], "Ge18": [5.54, 9.24, 9.69], "Ge19": [11.09, 4.19, 6.23], "Ge20": [-0.17, 1.21, 6.78], "Ge21": [9.24, 10.26, 10.93], "Ge22": [9.39, 7.96, 2.38], "Ge23": [6.57, 2.08, 7.36], "Ge24": [7.41, 10.18, 3.67], "Ge25": [11.04, 1.77, 0.88], "Ge26": [1.26, 6.89, 6.11], "Ge27": [7.54, 7.35, 8.1], "Ge28": [8.21, 2.91, 2.11], "Ge29": [0.89, 6.27, 0.23], "Ge30": [9.81, 11.58, 0.73], "Ge31": [2.2, 9.34, 12.5], "Ge32": [4.9, 8.51, 4.62], "Ge33": [7.41, 5.89, 1.35], "Ge34": [0.74, 2.91, 9.08], "Ge35": [9.13, 7.42, 12.09], "Ge36": [1.94, 11.64, 7.79], "O37": [2.0, 11.35, 3.38], "O38": [0.73, 11.54, 9.04], "O39": [10.75, 7.72, 3.42], "O40": [8.85, 8.56, 10.79], "O41": [8.56, 11.0, 12.35], "O42": [9.99, 7.98, 0.74], "O43": [-0.13, 2.69, 5.87], "O44": [2.2, 10.05, 10.9], "O45": [10.34, 1.03, 12.32], "O46": [4.0, 8.82, 8.98], "O47": [7.2, 0.84, 10.44], "O48": [-0.19, 7.68, 6.62], "O49": [9.27, 7.39, 8.2], "O50": [3.12, 3.36, 11.92], "O51": [4.82, 2.18, 7.36], "O52": [8.93, 3.19, 3.67], "O53": [0.53, 3.16, 10.78], "O54": [8.59, 9.48, 2.59], "O55": [8.43, 6.52, 2.62], "O56": [9.79, 12.65, 6.44], "O57": [5.65, 8.4, 11.22], "O58": [6.99, 0.42, 7.7], "O59": [0.75, 5.27, 5.72], "O60": [0.22, 4.37, 8.26], "O61": [11.0, 10.74, 1.7], "O62": [6.97, 1.68, 2.2], "O63": [11.59, 8.7, 8.89], "O64": [5.23, 5.09, 7.0], "O65": [6.9, 4.88, 4.66], "O66": [10.4, 6.26, 11.86], "O67": [4.81, 5.71, 12.12], "O68": [1.22, 12.79, 6.71], "O69": [9.61, 2.77, 1.06], "O70": [6.83, 8.86, 8.59], "O71": [6.88, 6.09, 9.13], "O72": [2.57, 7.23, 7.22], "O73": [4.83, 6.77, 4.71], "O74": [4.55, 9.16, 6.2], "O75": [8.69, -0.15, 1.33], "O76": [0.0, 0.98, 2.76], "O77": [1.9, 7.39, 4.55], "O78": [6.58, 8.83, 4.34], "O79": [4.05, 9.3, 3.34], "O80": [2.1, 10.03, 7.13], "O81": [0.99, 2.8, 0.84], "O82": [7.37, 2.39, 5.86], "O83": [7.71, 6.5, 12.42], "O84": [2.35, 2.47, 8.58], "O85": [0.73, 8.37, 12.38], "O86": [6.99, 3.35, 8.51], "O87": [9.37, 4.56, 6.12], "O88": [4.39, 1.25, 10.16], "O89": [9.79, 9.9, 6.9], "O90": [6.29, 11.24, 2.87], "O91": [8.56, 11.1, 9.56], "O92": [7.15, 7.08, 6.42], "O93": [11.1, 10.93, 4.53], "O94": [5.89, 3.14, 11.66], "O95": [1.48, 8.75, 2.23], "O96": [4.52, 4.48, 9.6], "O97": [3.01, 10.24, 0.84], "O98": [10.94, 10.61, 10.99], "O99": [3.29, 8.02, 12.79], "O100": [8.21, 11.12, 4.89], "O101": [0.92, 6.08, 1.99], "O102": [5.96, 0.07, 0.0], "O103": [3.44, 12.25, 8.41], "O104": [5.73, 10.94, 10.03], "O105": [7.15, 4.21, 1.62], "O106": [1.58, 5.57, 12.19], "O107": [-0.32, 1.65, 8.48], "O108": [6.05, 6.98, 1.27], "N109": [2.68, 4.13, 4.72]}}, "gap_in_hse06_ev": 5.41, "gap_in_r2scan_ev": 4.13, "levels": [{"charges": "+1/0", "above_valence_edge_in_hse06_ev": 2.29, "below_conduction_edge_in_hse06_ev": 3.12, "above_valence_edge_in_r2scan_ev": 1.35}, {"charges": "0/−1", "above_valence_edge_in_hse06_ev": 3.84, "below_conduction_edge_in_hse06_ev": 1.56, "above_valence_edge_in_r2scan_ev": 2.89}, {"charges": "−1/−2", "above_valence_edge_in_hse06_ev": 5.41, "below_conduction_edge_in_hse06_ev": 0.0, "above_valence_edge_in_r2scan_ev": 4.2, "notes_on_hse06": ["Here it lies above the conduction edge, so charge −2 is at best metastable."]}], "vertical_levels": [{"from_charge": "+1", "to_charge": "0", "above_valence_edge_in_hse06_ev": 4.0, "below_conduction_edge_in_hse06_ev": 1.41}, {"from_charge": "0", "to_charge": "+1", "above_valence_edge_in_hse06_ev": 0.11, "below_conduction_edge_in_hse06_ev": 5.29}, {"from_charge": "0", "to_charge": "−1", "above_valence_edge_in_hse06_ev": 5.79, "below_conduction_edge_in_hse06_ev": -0.38, "notes_on_hse06": ["Here it lies within the conduction band."]}, {"from_charge": "−1", "to_charge": "0", "above_valence_edge_in_hse06_ev": 1.54, "below_conduction_edge_in_hse06_ev": 3.87}, {"from_charge": "−2", "to_charge": "−1", "above_valence_edge_in_hse06_ev": 1.85, "below_conduction_edge_in_hse06_ev": 3.55}], "u_by_charge_in_hse06_ev": {"0": 1.55, "−1": 1.57}, "states_in_hse06": [{"charge": "+1", "unpaired_electrons": 0, "carriers": "on or beside the defect", "lowest_of_the_charges_tried_at_fermi_levels": "below 2.29 eV", "formation_energy_in_hse06_ev": 0.94, "formation_energy_in_r2scan_ev": 1.75, "correction_included_in_hse06_ev": 0.39, "bonds_of_the_added_N": "O at 1.18, Ge at 2.02, Ge at 2.04 Å", "new_bonds_between_anions": ["O60–N109 at 1.17 Å"], "other_minima": [{"uncorrected_energy_over_this_in_hse06_ev": 0.5, "unpaired_electrons": 2}], "unpaired_electrons_tried_in_either_method": [0, 2], "starts": {"HSE06": 2, "r²SCAN": 29}, "largest_force_ev_per_angstrom": 0.026, "relaxed_positions_of_atoms_that_moved_over_0.15_angstrom": {"Ge19": [10.99, 4.2, 6.09], "Ge34": [0.82, 2.65, 9.28], "O53": [0.58, 3.03, 10.92], "O59": [0.87, 5.22, 5.91], "O60": [0.05, 5.35, 9.02], "N109": [0.13, 4.35, 8.41]}}, {"charge": "0", "unpaired_electrons": 1, "carriers": "on or beside the defect", "lowest_of_the_charges_tried_at_fermi_levels": "above 2.29 eV and below 3.84 eV", "formation_energy_in_hse06_ev": 3.23, "formation_energy_in_r2scan_ev": 3.11, "bonds_of_the_added_N": "O at 1.28, Ge at 1.88, Ge at 1.91 Å", "new_bonds_between_anions": ["O60–N109 at 1.28 Å"], "atoms_with_most_spin": [{"atom": "N109", "spin": 0.49}, {"atom": "O60", "spin": 0.46, "from_the_added_atom_angstrom": 1.3, "bonds": "N at 1.28, Ge at 2.16 Å"}], "unpaired_electrons_tried_in_either_method": [1, 3], "starts": {"HSE06": 1, "r²SCAN": 31}, "largest_force_ev_per_angstrom": 0.015, "relaxed_positions_of_atoms_that_moved_over_0.15_angstrom": {"Ge8": [0.88, 7.38, 3.33], "Ge14": [8.03, 3.7, 5.04], "Ge19": [10.99, 4.15, 5.91], "Ge26": [1.28, 6.73, 6.28], "O43": [-0.16, 2.61, 5.69], "O53": [0.52, 3.36, 10.72], "O59": [0.53, 5.34, 5.43], "O60": [1.17, 5.46, 8.03], "O77": [1.9, 7.35, 4.72], "O82": [7.24, 2.32, 5.75], "O87": [9.27, 4.41, 6.06], "O95": [1.42, 8.75, 2.43], "O107": [-0.36, 1.84, 8.39], "N109": [0.43, 4.42, 7.96]}}, {"charge": "−1", "unpaired_electrons": 0, "carriers": "on or beside the defect", "lowest_of_the_charges_tried_at_fermi_levels": "above 3.84 eV", "formation_energy_in_hse06_ev": 7.07, "formation_energy_in_r2scan_ev": 5.99, "correction_included_in_hse06_ev": 0.18, "bonds_of_the_added_N": "O at 1.43, Ge at 1.83, Ge at 1.85 Å", "new_bonds_between_anions": ["O60–N109 at 1.43 Å"], "unpaired_electrons_tried_in_either_method": [0, 2], "starts": {"HSE06": 1, "r²SCAN": 27}, "largest_force_ev_per_angstrom": 0.028, "relaxed_positions_of_atoms_that_moved_over_0.15_angstrom": {"Ge2": [0.62, 10.35, 10.22], "Ge7": [3.3, 8.88, 7.55], "Ge8": [0.69, 6.8, 3.52], "Ge14": [8.12, 3.64, 5.0], "Ge17": [2.52, 9.54, 2.74], "Ge19": [11.09, 4.31, 5.29], "Ge20": [-0.09, 1.42, 6.51], "Ge26": [1.32, 6.73, 6.53], "Ge28": [8.2, 2.86, 1.97], "Ge32": [4.91, 8.53, 4.77], "Ge34": [0.9, 3.18, 8.9], "O37": [1.88, 11.01, 3.46], "O38": [0.77, 11.72, 9.17], "O43": [0.03, 2.68, 5.34], "O44": [2.13, 10.1, 11.02], "O46": [4.0, 9.01, 9.14], "O48": [-0.05, 7.8, 6.72], "O52": [8.85, 3.01, 3.57], "O53": [0.55, 3.29, 10.59], "O56": [9.87, 12.79, 6.44], "O59": [-0.19, 5.34, 4.27], "O60": [0.63, 4.82, 8.29], "O62": [6.91, 1.68, 1.99], "O63": [11.52, 8.89, 8.95], "O67": [4.87, 5.7, 11.98], "O72": [2.61, 7.29, 7.56], "O74": [4.52, 9.13, 6.36], "O76": [0.09, 0.87, 2.63], "O77": [1.85, 6.93, 4.89], "O78": [6.58, 8.95, 4.57], "O79": [4.06, 9.32, 3.52], "O80": [2.07, 10.1, 7.27], "O81": [1.01, 2.67, 0.68], "O82": [7.28, 2.3, 5.73], "O85": [0.67, 8.31, 12.51], "O86": [7.12, 3.32, 8.4], "O87": [9.43, 4.28, 5.94], "O92": [7.26, 6.99, 6.42], "O95": [1.64, 8.09, 2.6], "O96": [4.65, 4.35, 9.55], "O97": [2.85, 9.95, 1.06], "O99": [3.28, 7.92, 12.55], "O101": [0.73, 5.82, 2.01], "O102": [6.0, -0.07, -0.08], "O107": [-0.24, 2.12, 8.12], "N109": [0.88, 4.99, 6.9]}}, {"charge": "−2", "unpaired_electrons": 1, "carriers": "on or beside the defect", "formation_energy_in_hse06_ev": 12.48, "formation_energy_in_r2scan_ev": 10.2, "correction_included_in_hse06_ev": 0.76, "bonds_of_the_added_N": "Ge at 1.83, Ge at 1.88 Å", "atoms_with_most_spin": [{"atom": "N109", "spin": 0.89}], "unpaired_electrons_tried_in_either_method": [1], "starts": {"HSE06": 1, "r²SCAN": 24}, "largest_force_ev_per_angstrom": 0.008, "relaxed_positions_of_atoms_that_moved_over_0.15_angstrom": {"Ge1": [3.84, 1.32, 8.58], "Ge2": [0.5, 10.03, 10.18], "Ge3": [9.78, 11.36, 5.58], "Ge4": [7.19, 12.05, 9.53], "Ge5": [5.83, 4.66, 8.11], "Ge6": [7.14, 0.55, 1.42], "Ge8": [0.42, 7.24, 3.16], "Ge9": [10.27, 8.67, 7.35], "Ge10": [5.91, 1.66, 11.1], "Ge11": [6.01, 5.84, 5.27], "Ge12": [4.58, 4.37, 10.91], "Ge14": [8.33, 3.63, 5.36], "Ge16": [5.2, 7.23, 12.24], "Ge17": [2.53, 9.71, 2.43], "Ge19": [11.14, 4.05, 6.66], "Ge20": [0.09, 1.28, 6.77], "Ge22": [8.87, 8.06, 2.45], "Ge23": [6.54, 1.94, 7.11], "Ge24": [7.3, 10.59, 3.73], "Ge25": [11.37, 1.75, 1.02], "Ge26": [0.96, 7.0, 6.17], "Ge27": [7.34, 7.36, 7.71], "Ge28": [8.69, 3.22, 2.22], "Ge29": [0.42, 6.13, 0.21], "Ge30": [9.86, 11.72, 0.77], "Ge31": [2.28, 8.93, 12.35], "Ge32": [4.82, 8.62, 4.55], "Ge33": [6.74, 5.65, 2.27], "Ge34": [0.86, 2.67, 9.26], "Ge35": [8.58, 7.52, 12.13], "Ge36": [1.93, 11.52, 8.06], "O37": [2.03, 11.18, 3.26], "O38": [0.7, 11.5, 9.28], "O39": [10.25, 7.48, 3.38], "O40": [8.65, 8.72, 10.86], "O41": [8.57, 11.23, 12.37], "O42": [9.47, 7.99, 0.83], "O43": [0.53, 2.85, 6.13], "O44": [2.09, 9.57, 10.72], "O45": [10.51, 1.11, 12.43], "O46": [4.23, 8.62, 8.78], "O47": [7.25, 0.95, 10.24], "O48": [-0.08, 8.35, 6.44], "O49": [9.08, 7.42, 7.51], "O50": [3.25, 3.68, 11.82], "O51": [4.8, 1.82, 7.22], "O52": [9.19, 3.24, 3.89], "O53": [0.76, 2.71, 10.98], "O54": [8.48, 9.74, 2.75], "O55": [7.39, 7.23, 2.76], "O56": [10.02, 12.97, 6.19], "O57": [5.54, 8.74, 11.28], "O58": [7.21, 0.39, 7.51], "O59": [-0.11, 5.65, 6.34], "O60": [0.38, 4.23, 8.64], "O62": [7.28, 2.19, 1.98], "O63": [11.08, 8.75, 8.9], "O64": [5.15, 4.91, 6.54], "O65": [7.76, 5.25, 5.52], "O66": [9.87, 6.36, 11.9], "O67": [4.7, 6.06, 11.03], "O68": [1.35, 12.62, 6.84], "O69": [10.11, 2.92, 1.26], "O70": [6.97, 8.8, 8.61], "O71": [6.84, 5.98, 8.69], "O72": [2.39, 7.16, 7.16], "O73": [4.78, 6.91, 4.43], "O74": [3.97, 9.27, 5.93], "O75": [8.81, 0.08, 1.38], "O76": [0.23, 0.91, 2.87], "O77": [1.45, 6.85, 4.51], "O78": [6.33, 9.49, 4.6], "O79": [4.04, 9.21, 3.09], "O80": [1.98, 9.87, 7.59], "O81": [1.43, 2.6, 0.97], "O82": [7.13, 2.36, 5.54], "O83": [7.03, 6.83, 12.26], "O84": [2.4, 2.27, 8.59], "O85": [0.71, 8.12, 12.48], "O86": [6.92, 3.27, 8.19], "O87": [9.49, 3.51, 6.66], "O89": [9.63, 10.22, 6.89], "O90": [6.32, 11.77, 2.89], "O91": [8.71, 11.22, 9.61], "O92": [6.46, 7.34, 6.24], "O94": [5.97, 3.38, 11.37], "O95": [1.14, 8.68, 2.55], "O96": [4.49, 4.21, 9.16], "O97": [2.73, 9.88, 0.71], "O98": [10.95, 10.46, 11.15], "O99": [3.55, 7.87, 12.71], "O100": [8.23, 11.54, 4.84], "O101": [0.46, 5.96, 1.96], "O102": [6.21, 0.44, -0.04], "O103": [3.44, 12.06, 8.68], "O104": [5.83, 10.98, 9.78], "O105": [8.2, 4.81, 1.73], "O106": [1.0, 5.39, 12.08], "O108": [5.49, 5.89, 1.11], "N109": [6.08, 4.76, 3.73]}}]}